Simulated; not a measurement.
{"formula": "TaVMn4", "space_group": "F-43m", "property": "plasma frequency and Fermi velocity", "method": {"name": "r²SCAN", "program": "The DFT code and BoltzTraP2 26.3.1", "known_error": "In our tests on 28 metals, its plasma frequencies missed the measured ones by 13% in the median and were mostly too high, most of all in the magnets Fe and FeSn, at 1.7 and 2.6 times the measured."}, "notes": ["BoltzTraP2 interpolated the bands from 135 irreducible k-points. The sums over the Fermi surface are at 300 K, without spin–orbit coupling, averaged over magnetic domains. The plasma frequency is Drude's, unscreened. All electrons are taken to have one mean free path λ, which isn't calculated. Correlations that make electrons heavier are left out.", "These are the figures of the magnetic order that is given, and can change much with that order.", "The remaining notes are on the crystal's structure and ground state.", "r²SCAN can give a metal moments that are too large, or that the real one lacks, and can choose the wrong order."], "caution": "The crystal's structure or ground state is in some doubt; see the notes after the results.", "values": {"plasma_frequency_eV": 1.71, "rms_fermi_velocity_1e5_m_per_s": 1.6, "resistivity_times_mean_free_path_1e-16_ohm_m2": 28.6}, "structure": {"cell": {"a": 6.872}, "sites": [["Ta", "4a", 0, 0, 0], ["V", "4c", 0.25, 0.25, 0.25], ["Mn", "16e", 0.624, 0.624, 0.624]], "relaxed_in": "r²SCAN", "starting_structure": "a calculated one from the Alexandria database"}, "ground_state": {"method": "r²SCAN", "program": "dft", "energy_above_hull_meV_per_atom": 148, "magnetic_order": "antiferromagnetic"}, "notes_on_the_results": {"notes": ["On their own k-mesh, these sums have 0.59 states per eV and atom at the Fermi level.", "The remaining notes are on the crystal's structure and ground state.", "In its magnetic order, a distortion strains the crystal by up to 0.3% and shifts atoms by up to 0.04 Å, which is averaged out in the structure that is given."]}, "run_times": {"this_property": ["r²SCAN single point with band energies, 3 runs (12 atoms, 490 k-points, spin-polarised): from 27 s (bands at 60 k-points) to 66 s (bands at 320 k-points) on 16 vCPUs (AMD EPYC), summing to 2.1 min.", "BoltzTraP2, band interpolation and Boltzmann transport, 2 runs (12 atoms, 18 bands): 6 s (135 irreducible k-points) and 7 s (60 irreducible k-points) on 4 vCPUs (AMD EPYC).", "Together these used 35 vCPU-minutes."]}}